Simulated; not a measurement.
{"formula": "CoS2", "space_group": "Pa-3", "property": "the thermal expansion, the Grüneisen parameter, and the volume and bulk modulus when warm", "method": {"name": "quasi-harmonic phonons, starting from the crystal as relaxed in r²SCAN", "program": "The DFT code; the learned potential PET-OMat", "settings": {"functional": "r2SCAN", "axes": false}, "run_in": "r²SCAN", "by_quantity": ["bulk modulus: r²SCAN, Reuss's bound at 300 K", "Grüneisen parameter, linear thermal expansion: r²SCAN, quasi-harmonic to first order, at 300 K", "heat capacity: r²SCAN, quasi-harmonic to first order, at constant pressure, with the electrons' part, if any, at 300 K", "mean linear thermal expansion: r²SCAN, quasi-harmonic to first order"], "in_general": "Phonons at a few wavevectors are calculated with the crystal pulled and pushed, after relaxing it in the chosen functional. Grüneisen's relation gives the expansion, at the volume of 0 K. Further anharmonicity and magnetic disorder are left out. For 50 simple crystals at 300 K, PBEsol and r²SCAN were typically 5–10% off measurement, and one time in ten a quarter off (Adachi, 2009; Corruccini and Gniewek, 1961; others). The DFT code gives the forces and stresses. Our own scripts take the compliance and the phonons by finite differences, and sum over the modes. Learned potentials, on structures that they relaxed, usually guide the choice of wavevectors and swelling.", "caveats": ["Learned potentials only chose its wavevectors and screened its stability.", "Here the full approximation takes each frequency as a straight line in the strain. In our test on seven cubic crystals, a fifth to a third of its rise over the first-order value came from that simplification.", "The ground state's runs didn't search the filling of the open d or f shell, so a state of lower energy, perhaps with a gap, may have been missed.", "This first-order formula was chosen here over the full quasi-harmonic one because it matched measured expansions better, and this crystal may have been among those compared."]}, "values": {"mean_linear_thermal_expansion_at_300_K_by_r²SCAN_in_10⁻⁶/K": 11.3, "mean_linear_thermal_expansion_from_300_to_1000_K_by_r²SCAN_in_10⁻⁶/K": 12.4, "mean_Grüneisen_parameter_at_300_K_by_r²SCAN": 1.49, "thermal_pressure_coefficient_at_300_K_by_r²SCAN_in_MPa/K": 3.83, "Reuss_bulk_modulus_at_300_K_by_r²SCAN_in_GPa": "110.0 (and 116.2 at 0 K without vibrations)", "heat_capacity_at_constant_pressure_at_300_K_by_r²SCAN_in_J/(K·mol_of_atoms)": 22.2, "volume_at_300_K_with_vibrations_by_r²SCAN_in_Å³_per_atom": "14.25 (and 14.07 without them)", "mean_linear_thermal_expansion_at_300_K_in_the_full_quasi-harmonic_approximation_by_r²SCAN_in_10⁻⁶/K": 11.9, "share_of_the_positive_part_of_the_expansion_at_300_K_that_modes_with_a_negative_Grüneisen_parameter_cancel_by_r²SCAN_in_%": 0}, "structure": {"cell": {"a": 5.527}, "sites": [["Co", "4a", 0, 0, 0], ["S", "8c", 0.3904, 0.3904, 0.3904]], "relaxed_in": "r²SCAN", "starting_structure": "a measured one from the Crystallography Open Database"}, "notes_on_the_results": {"notes": ["Thermal expansion, quasi-harmonic to first order, in the DFT code with r²SCAN. The phonons are frozen waves at one special wavevector, in a supercell of 24 atoms, with the crystal pulled and pushed by up to 0.8%. The wavevectors were chosen by the learned potential PET-OMat, which gives 10.3 × 10⁻⁶/K for the mean coefficient, on a structure that the potential relaxed and DFT didn't. In our tests such a set typically missed a denser one's mean coefficient by 1%, and one time in ten by 4%.", "At 300 K the mean linear coefficient is 11.3 × 10⁻⁶/K. The mean coefficient is 5.2 at 100 K, 9.8 at 200 K, 11.9 at 400 K, 12.2 at 500 K, 12.5 at 700 K, 12.7 at 1000 K and 12.8 at 1300 K, and averages 12.4 from 300 to 1000 K. The modes and the stiffness are kept as at 0 K, so a real crystal's coefficient usually rises further when hot.", "At 300 K the coefficient is the mean Grüneisen parameter, 1.49, times the heat capacity, 2.57 J/(K cm³), over three times the bulk modulus, 112.9 GPa by Reuss's bound, all at the volume that zero-point motion gives at 0 K. The first two multiply to the thermal pressure coefficient, by which the pressure rises at fixed volume: 3.83 MPa/K. The full quasi-harmonic approximation, which lets the crystal soften as it swells, gives 11.9 × 10⁻⁶/K, which is no surer. Here the full approximation takes each frequency as a straight line in the strain. In our test on seven cubic crystals, a fifth to a third of its rise over the first-order value came from that simplification.", "The lowest third of the modes, at 175 cm⁻¹ on average and with 69% of their kinetic energy on Co, have a Grüneisen parameter of 1.74, and add 4.7 × 10⁻⁶/K to the mean coefficient. For the middle third (255 cm⁻¹, 78% on S) those are 1.62 and 4.1, and for the highest (362 cm⁻¹, 91% on S) 1.07 and 2.4. In our test, a finer set of wavevectors typically moved such a parameter by under 0.1, but by up to 0.4, and a frequency by up to 6%. The electrons add 0.1 × 10⁻⁶/K to the mean coefficient. No mode at these wavevectors has a negative Grüneisen parameter.", "Zero-point motion changes the static crystal's volume by +0.67%, and warming to 300 K by a further +0.61%, which makes 14.25 Å³ per atom. That takes the bulk modulus from the static crystal's 116.2 GPa to 110.0. The heat capacity at 300 K is 21.9 J/(K·mol of atoms) at constant volume, and 22.2 at constant pressure. Of each, 0.2 is the electrons'.", "The calculated modes' frequencies follow, in cm⁻¹ at the volume of 0 K, with each one's Grüneisen parameter under an even pressure in brackets. At M: 4 × 156 (1.28), 4 × 168 (1.93), 4 × 200 (2.02), 4 × 227 (1.47), 4 × 260 (1.40), 4 × 277 (2.01), 4 × 321 (1.37), 4 × 332 (1.33), 4 × 433 (0.43).", "In DFT the crystal is stable at the wavevectors that were calculated, near the volume that zero-point motion gives it, and hasn't been tested elsewhere. The electrons are smeared by 0.25 eV, which can hide an instability that comes from states near the Fermi level. The crystal is stable throughout the zone in the learned potential PET-OMat, on a structure that the potential relaxed and DFT didn't. Left out are defects, melting and other changes of phase, and any anharmonicity beyond the modes' shift with strain. The spins keep their order at 0 K, so what its loss does to the volume, which makes Invar and other magnets shrink, is left out too."], "on_the_method": {"caveats": ["The wavevectors were chosen by the learned potential PET-OMat, which gives 10.3 × 10⁻⁶/K for the mean coefficient, on a structure that the potential relaxed and DFT didn't. In our tests such a set typically missed a denser one's mean coefficient by 1%, and one time in ten by 4%.", "For the middle third (255 cm⁻¹, 78% on S) those are 1.62 and 4.1, and for the highest (362 cm⁻¹, 91% on S) 1.07 and 2.4. In our test, a finer set of wavevectors typically moved such a parameter by under 0.1, but by up to 0.4, and a frequency by up to 6%."]}}, "run_times": {"this_calculation": ["The learned potential PET-OMat, relaxation, and quasi-harmonic phonons in supercells (12-atom unit cell): 1.7 min on 4 vCPUs (AMD EPYC).", "r²SCAN single point, 8 runs (12 atoms, 432 k-points, spin-polarised): 49 to 70 s each on 4 vCPUs (Intel Xeon), summing to 7.7 min.", "r²SCAN single point, 10 runs (24 atoms, 72 k-points, spin-polarised): 64 to 97 s each on 16 vCPUs (AMD EPYC), summing to 13 min.", "Together these used 4.0 vCPU-hours."]}}